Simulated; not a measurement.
{"formula": "AuSi", "space_group": "C2/m", "property": "orbital make-up of the electronic states", "method": {"name": "r²SCAN, with Löwdin's projections of the states", "program": "our DFT code", "known_error": "In our tests on 61 crystals, our DFT code and VASP agreed within 0.05 eV on a centre and 1 point on a share nine times in ten, but another choice of orbitals often changes a share by 10 to 60% of itself, and typically moves a centre by 0.1 eV, or by 0.3 for an early metal's d and 0.7 for a metal's p."}, "notes": ["Our DFT code projects the states on free atoms' orbitals, made orthogonal by Löwdin's method, and our own script averages over energy, so counts and shares are approximate.", "A shell's centre is the mean energy of the middle 80% of its filled states, over all its element's atoms, and its marks are the means around their 10% and 90% points. Its count includes its share of the bonds, so a formally empty shell has one too.", "Energies are from the Fermi level, and states are counted down to −12 eV, or −17 for Si 3p. A shell may have gaps between its marks, so its centre is a mean and needn't be a level. Weight in a distant band can pull a mark far out, and the centre too.", "Densities of states are of both spins, and are converged to about 5%, except beside narrow peaks and in dips. Those at the Fermi level are averaged over about 0.1 eV, so beside a steep edge they take in its tail.", "These states are calculated without spin–orbit coupling, which would split Au 5d."], "caution": "Some of these results are doubtful; see the notes after them.", "values": {"filled_shells": {"Au 5d": {"electrons_per_atom": 9.6, "centre_eV": -5.48, "lower_mark_eV": -7.5, "upper_mark_eV": -3.8}, "Si 3p": {"electrons_per_atom": 2.9, "centre_eV": -4.61, "lower_mark_eV": -8.8, "upper_mark_eV": -1.5}}, "states_at_the_fermi_level_per_eV_per_atom": 0.16, "mean_states_per_eV_per_atom_in_ranges_from_the_fermi_level": {"−1.5 to 0 eV": 0.15, "−0.3 to 0 eV": 0.13, "0 to 0.3 eV": 0.22, "0 to 1.5 eV": 0.32}, "shares_at_the_fermi_level_percent": {"Si 3p": 40, "Au 5d": 15, "the rest": 45}, "states_at_the_fermi_level_per_eV_per_atom_of_its_element": {"Au 5d": 0.05, "Si 3p": 0.13}}, "structure": {"cell": {"a": 5.242, "b": 8.757, "c": 3.855, "beta": 120.46}, "sites": [["Au", "4g", 0, 0.2089, 0], ["Si", "4i", 0.3501, 0, 0.1482]], "relaxed_in": "r²SCAN", "starting_structure": "a calculated one from the Alexandria database"}, "ground_state": {"method": "r²SCAN", "program": "our DFT code", "energy_above_hull_meV_per_atom": 27, "magnetic_order": "none"}, "notes_on_the_results": {"notes": ["Within 1.5 eV of the Fermi level the density of states, per eV and atom and averaged over about 0.1 eV, is highest (0.43) at the upper end of that range. Within 1.5 eV of the Fermi level it is lowest (0.12) at −0.30 eV.", "The rest of the states lies in shells that aren't named, such as most elements' outer s, or in no orbital, as between the atoms. At the Fermi level it is so large that the named shells are a poor description. Most metals' empty p shells aren't projected on, so their neighbours' counts and shares take in part of that weight.", "The remaining notes are on the crystal's structure and ground state.", "Another structure of this formula, one from OQMD in space group Cmcm, lies 26 meV per atom below the crystal."]}, "run_times": {"this_property": ["Our DFT code, r²SCAN single point with density of states (4 atoms, 10×10×10 k-mesh, 19×19×19 k-mesh for the density of states): 19 s on 16 vCPUs (Intel Xeon)."]}}